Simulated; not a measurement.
{"formula": "Ca5Rh", "space_group": "Pnma", "property": "electric field gradients and quadrupole couplings", "method": {"name": "r²SCAN", "program": "dft", "known_error": "In our tests on 74 crystals, 83 quadrupole couplings of various elements lay typically 10% from the measured ones, and within 25% four times in five, though small ones can be far off."}, "notes": ["The gradients are for atoms at rest. Vzz is the tensor's principal value of largest size. A coupling is the size of eQVzz/h, for the isotope's tabulated quadrupole moment Q (Stone, IAEA, INDC(NDS)-0833, 2021). A site's number counts its element's sites in the structure's order."], "caution": "Some of these results are doubtful; see the notes after them.", "values": {"sites": {"Ca1": {"Vzz_1e21_V_per_m2": -3.07, "asymmetry": 0.32, "Vzz_axis": "at 16° to its shortest bond (to Rh)", "isotope": "43Ca", "quadrupole_coupling_size_MHz": 3.03, "highest_NQR_line_MHz": 0.642}, "Ca2": {"Vzz_1e21_V_per_m2": -2.01, "asymmetry": 0.87, "Vzz_axis": "at 38° to its shortest bond (to Rh)", "isotope": "43Ca", "quadrupole_coupling_size_MHz": 1.99, "highest_NQR_line_MHz": 0.391}, "Ca3": {"Vzz_1e21_V_per_m2": -1.4, "asymmetry": 0.18, "Vzz_axis": "towards a neighbouring Rh", "isotope": "43Ca", "quadrupole_coupling_size_MHz": 1.38, "highest_NQR_line_MHz": 0.295}, "Rh": {"Vzz_1e21_V_per_m2": 2.83, "asymmetry": 0.59}}}, "structure": {"cell": {"a": 7.571, "b": 16.056, "c": 6.785}, "sites": [["Ca", "4c", 0.0887, 0.25, 0.1565], ["Ca", "8d", 0.0363, 0.6463, 0.3221], ["Ca", "8d", 0.1937, 0.5639, 0.8535], ["Rh", "4c", 0.2574, 0.25, 0.5338]], "relaxed_in": "r²SCAN", "starting_structure": "a calculated one from the Materials Project"}, "ground_state": {"method": "r²SCAN", "program": "dft", "energy_above_hull_meV_per_atom": 0, "magnetic_order": "none"}, "notes_on_the_results": {"notes": ["At Rh, a coarser mesh of k-points may change the gradient by up to a quarter, or by 0.04 × 10²¹ V/m² where it is small.", "Where the asymmetry is near 1, Vzz's sign and axis say little."]}, "run_times": {"this_property": ["r²SCAN single point with electric field gradients, 2 runs (24 atoms): 28 s (120 k-points) and 45 s (252 k-points) on 16 vCPUs (AMD EPYC)."]}}